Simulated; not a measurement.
{"formula": "Pr2Fe17N3", "space_group": "R-3m", "property": "Bader charges", "method": {"name": "r²SCAN, with Bader's analysis of the density", "program": "our DFT code", "known_error": "In our tests on ten compounds of lanthanides with 4f in the core, our DFT code's charge on the lanthanide was 0.03 to 0.08 e higher than VASP's, and no other element's differed by more."}, "notes": ["Sites are numbered by element in the order of the structure's list, and are given only where an element's atoms differ by 0.05 e or more.", "A Bader charge is not an oxidation state: in a salt it's usually smaller, and in an alloy it also counts how the atoms share the space.", "Our own script averages the atoms' charges, and gives any maximum of the density on a bond between two like atoms of a non-metal or metalloid to those atoms.", "Electrons between the atoms, as in an electride, count as an atom's unless the density has a maximum there.", "The remaining notes are on the crystal's structure and ground state.", "Pr is calculated as trivalent, with its 4f electrons held in the core, so their moment and levels are left out. Its PAW file is pslibrary's, regenerated with an added f projector that was set by agreement with VASP.", "r²SCAN can give a metal moments that are too large, or that the real one lacks, and can choose the wrong order.", "r²SCAN puts the magnetic metals Cr, Fe and Co too low in energy beside many of their compounds, so this crystal's energy above the hull may be too high."], "values": {"mean_charges_e": {"Pr": 1.62, "Fe": 0.08, "N": -1.51}, "charges_of_unlike_sites_e": {"Fe1": 0.08, "Fe2": -0.13, "Fe3": 0.15, "Fe4": 0.1}, "mean_basin_volumes_Å3": {"Pr": 18.3, "Fe": 12.8, "N": 10.1}}, "structure": {"cell": {"a": 8.835, "c": 12.591}, "sites": [["Pr", "6c", 0, 0, 0.3431], ["Fe", "6c", 0, 0, 0.0945], ["Fe", "9d", 0.5, 0, 0.5], ["Fe", "18f", 0.283, 0, 0], ["Fe", "18h", 0.1606, 0.8394, 0.1796], ["N", "9e", 0.5, 0, 0]], "relaxed_in": "r²SCAN", "starting_structure": "a calculated one from the Materials Project"}, "ground_state": {"method": "r²SCAN", "program": "our DFT code", "energy_above_hull_meV_per_atom": 90, "magnetic_order_without_4f_moments": "ferromagnetic"}, "run_times": {"this_property": ["Our DFT code, r²SCAN single point with Bader charges (22 atoms, 400 k-points, spin-polarised): 91 s on 16 vCPUs (AMD EPYC)."]}}